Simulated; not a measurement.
{"formula": "K17Fe5O16", "space_group": "Cm", "property": "refractive index and optical absorption", "method": {"name": "r²SCAN+U by independent particles, moved to HSE06's gap, without excitons, local fields, phonons or spin–orbit coupling", "program": "dft", "known_error": "We have no test on magnets, and in our tests on 54 other crystals with direct gaps over 1.2 eV, it missed the refractive index measured below the gap by 3% on average."}, "notes": ["In a magnet one shift for all transitions is crude, and those within an ion's own shell, which colour many such crystals, are missing.", "The onsets share the error of HSE06's gap. In our tests on 44 magnetic insulators of 3d metals, HSE06 missed the measured gap, mostly an edge of absorption, by 0.7 eV on average, and was usually too wide.", "The remaining notes are on the crystal's structure and ground state.", "In our tests on oxides, the gap in r²SCAN with a U missed measured ones by 0.5 eV on average, and was about as often too wide as too narrow.", "r²SCAN+U can choose the wrong magnetic order, or give one to a crystal that really has none."], "caution": "The crystal's structure or ground state is in some doubt; see the notes after the results.", "values": {"refractive_index_at_long_wavelengths": 1.72, "electronic_permittivity": 2.97, "refractive_index_at_589_nm": 1.77, "refractive_index_at_589_nm_by_polarisation": {"at 5° from c": 1.76, "along b": 1.77, "nearly perpendicular to the bc plane": 1.78}, "birefringence_at_long_wavelengths": 0.014, "birefringence_at_589_nm": 0.015, "abbe_number": 21, "onset_of_direct_absorption_at_1_per_μm_eV": 3.53, "onset_above_band_gap_eV": 0.15, "onset_of_direct_absorption_at_10_per_μm_eV": 4.65, "direct_absorption_at_589_nm_per_μm": 0, "efficiency_of_an_ideal_solar_cell_0.5_μm_thick_by_direct_absorption_percent": 1.0}, "structure": {"cell": {"a": 6.699, "b": 35.842, "c": 6.687, "beta": 119.23}, "sites": [["K", "2a", 0, 0, 0], ["K", "4b", -0.0013, 0.1683, 0.0214], ["K", "4b", 0.0394, 0.4533, 0.4156], ["K", "4b", 0.041, 0.3607, 0.4316], ["K", "4b", 0.0556, 0.2666, 0.4256], ["K", "4b", 0.4405, 0.2256, 0.873], ["K", "4b", 0.4521, 0.1376, 0.8875], ["K", "4b", 0.4548, 0.0459, 0.8734], ["K", "4b", 0.4949, 0.4158, 0.2922], ["Fe", "2a", 0.9972, 0, 0.4901], ["Fe", "4b", 0.4966, 0.4107, 0.8029], ["Fe", "4b", 0.4959, 0.3212, 0.4993], ["O", "2a", 0.2669, 0, 0.4728], ["O", "2a", 0.73, 0, 0.206], ["O", "4b", -0.0008, 0.1286, 0.6126], ["O", "4b", 0.2262, 0.3151, 0.2172], ["O", "4b", 0.2282, 0.4074, 0.8219], ["O", "4b", 0.2629, 0.0926, 0.0876], ["O", "4b", 0.2644, 0.1866, 0.4796], ["O", "4b", 0.497, 0.457, 0.6585], ["O", "4b", 0.4959, 0.2869, 0.7132]], "relaxed_in": "r²SCAN+U (U = 2.5 eV on Fe)", "starting_structure": "a calculated one from the Materials Project"}, "ground_state": {"method": "r²SCAN+U", "program": "dft", "energy_above_hull_meV_per_atom": 0, "magnetic_order": "ferrimagnetic", "kind_of_order_is_decided_in_this_method": false}, "notes_on_the_results": {"notes": ["Every transition is moved up by 0.91 eV, which makes the least direct gap 3.40 eV, as in HSE06. That is also its band gap, to within 0.02 eV.", "The transition across r²SCAN+U's least direct gap, at Γ, is weak: its Kane energy 2|p|²/m is 0.38 eV, as a mean over polarisations. That is summed over the 2 transitions within about 0.03 eV of the lowest. The first transition at that point whose mean Kane energy is 1 eV or more lies 1.17 eV higher.", "Some polarisation reaches 1 per μm at 3.46 eV, and at 3.98 eV all of them do, a spread of 0.51 eV. The first polarisation lies at 6° from c and the last along b, 90° apart. In between, the strongest absorption falls back to 1.9 per μm, at 3.76 eV.", "Up to 10 eV, the mean ε₂, smoothed by 0.1 eV, has peaks of 3.5 at 5.3 eV and 2.4 at 7.0 eV.", "The remaining notes are on the crystal's structure and ground state.", "The magnetic order is undecided, since the lowest states are too close to rank with confidence."]}, "run_times": {"this_property": ["HSE06 single point with band energies (38 atoms, 9 k-points, bands at 7 k-points, spin-polarised): 1.7 min on 32 vCPUs (AMD EPYC).", "r²SCAN+U single point with independent-particle optics (38 atoms, 72 k-points, 36-point k-mesh for the optics, 329 bands, k·p interpolation between the k-points, spin-polarised): 4.2 min on 16 vCPUs (AMD EPYC).", "r²SCAN+U single point with independent-particle optics (38 atoms, 72 k-points, 1 k-point for the optics, 84 empty bands, spin-polarised): 4.4 min on 16 vCPUs (AMD EPYC).", "Together these used 3.2 vCPU-hours."]}}